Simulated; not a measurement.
{"formula": "Li2AgCuS2", "space_group": "Ibam", "property": "spin–orbit splittings at the band edges", "method": {"name": "r²SCAN with spin–orbit coupling", "program": "dft", "known_error": "In our tests on 11 semiconductors with no atom heavier than tellurium, r²SCAN's split-off energies were typically 5% under the measured ones (in Carrier and Wei, arXiv:cond-mat/0403409), while its gaps are usually too narrow, and its spin splittings have had only one test against measurement (Sakano et al., arXiv:1205.3005)."}, "notes": ["The bands, and so the gap, were made self-consistent with spin–orbit coupling, with no atom moved.", "The crystal has an inversion, which with time reversal keeps every level twofold, so no band's spins are split.", "Coordinates of k are in the reciprocal axes of the conventional cell.", "The remaining notes are on the crystal's structure and ground state.", "r²SCAN puts Cu's and Ag's filled d levels too high, so such a compound's gap is typically 0.6 to 1.1 eV too narrow, and can close."], "structure": {"cell": {"a": 5.652, "b": 11.677, "c": 6.148}, "sites": [["Li", "8g", 0, 0.2539, 0.25], ["Ag", "4a", 0, 0, 0.25], ["Cu", "4d", 0.5, 0, 0], ["S", "8j", 0.2516, 0.1411, 0]], "relaxed_in": "r²SCAN", "starting_structure": "a calculated one, made by putting other elements into a structure from the Materials Project or the Crystallography Open Database and relaxing it with the learned potential PET-OMat"}, "values": {"r²SCAN_gap_without_the_coupling_eV": 2.14, "r²SCAN_gap_with_the_coupling_eV": 2.13, "valence_top_at": "zone-boundary point k = (0.5, 0.5, 0)", "conduction_bottom_at": "Γ", "valence_spin_splitting_meV": 0, "valence_spin_splitting_coefficient_α_eV_Å": 0, "conduction_spin_splitting_meV": 0, "conduction_spin_splitting_coefficient_α_eV_Å": 0}, "ground_state": {"method": "r²SCAN", "program": "dft", "energy_above_hull_meV_per_atom": 29, "magnetic_order": "none"}, "notes_on_the_results": {"notes": ["Without the coupling, neither edge is a threefold level that lies clear of the other bands, so no split-off energy is given."]}, "run_times": {"this_property": ["r²SCAN+SOC single point with band energies (12 atoms, 48 k-points, with a search for the band edges over many further k-points): 14 s on 16 vCPUs (Intel Xeon)."]}}